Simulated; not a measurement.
{"material": "amorphous Hf₆₀Y₄₀ oxide", "family": "amorphous high-κ oxides", "design": {"base": "Hf", "second": "Y", "second_percent": 40, "third": null, "third_percent": 0, "fourth": null, "fourth_percent": 0, "nitrogen": 0}, "nominal_atomic_percent": {"Hf": 21.43, "O": 64.29, "Y": 14.29}, "method": "One cell of this glass, which learned potentials quenched from the melt and DFT then relaxed. One cell's values scatter about the glass's. Springs kept the hot anions from pairing. So fast a quench leaves more disorder than a real glass has, and the composition may really crystallise or unmix. VASP then calculated the cells in r²SCAN+rVV10 at one k-point, without spin. A cell counts as relaxed if no force is over 0.15 eV/Å. A learned potential proposes how the ions follow a strain or a field, and directions in which it slides are pinned. That can leave one cell's modulus a fifth too high. The moduli are Voigt's averages, an upper bound. Neighbours are counted within 1.32 times the cation's usual distance to its three nearest anions, and their means are over the cations. The mean bond length averages each kind of bond's median. The formation energy is from the elements' crystals and molecules, whose runs had their own cutoff and k-meshes, with no correction. The electrons' responses are plain r²SCAN's. The spectrum is of independent electrons on a finer mesh, with the empty bands raised by HSE06's shift. Tauc's line is fitted where α is 30,000 to 200,000 per cm, and no gap is given where it ends well below the cells' lowest transitions. The index is at 633 nm, from ε∞ in a finite field, with that spectrum's dispersion.", "check_against_measurements": {"summary": "Against measurements on dense films and bulk glasses of oxides and oxynitrides, this method's mean error, and its root-mean-square error in a change, were: density 1% low and 5% (45 cases); Young's modulus 18% low and 21% (29 cases); index 1% high and 3% (34 cases); dielectric constant κ 3% low and 37% (76 cases); Tauc gap 13% low and 23% (31 cases, and 1 with no value). Over amorphous materials of all sorts, they were 1% high and 2% for 50 bond lengths, and 1% high and 13% for 53 coordination numbers. No formation energy or thermal conductivity was compared.", "properties": {"density": {"bar": "met", "least_change_taken_as_resolved": "12%"}, "Young's modulus": {"bar": "missed, with an error in a change of 21% (23% among films), against a bar of 11% and 64% for predicting no change", "least_change_taken_as_resolved": "26%"}, "refractive index": {"bar": "missed, with an error in a change of 4.1% among films, against a bar of 3.5% and 19% for predicting no change", "least_change_taken_as_resolved": "7%"}, "dielectric constant κ": {"bar": "missed, with an error in a change of 37% (45% among films), against a bar of 15% and 90% for predicting no change", "least_change_taken_as_resolved": "57%"}, "Tauc gap": {"bar": "missed, with an error in a change of 23%, against a bar of 9% and 39% for predicting no change", "least_change_taken_as_resolved": "26%"}, "mean bond length": {"bar": "missed, with an error in a change of 2.7% among films, against a bar of 2% and 22% for predicting no change", "least_change_taken_as_resolved": "4%"}, "mean coordination number": {"bar": "missed, with an error in a change of 13% (15% among films), against a bar of 10% and 69% for predicting no change", "least_change_taken_as_resolved": "17%"}}}, "atoms_in_the_cell": {"Hf": 21, "O": 63, "Y": 14}, "density_g_per_cm3": 7.703, "youngs_modulus_gpa": 112.761, "mean_coordination": 6.257, "mean_bond_length_angstrom": 2.172, "formation_energy_ev_per_atom": -3.767, "static_dielectric_constant": 18.97, "refractive_index": 2.038, "tauc_gap_ev": 5.376, "bulk_modulus_gpa": 113.854, "shear_modulus_gpa": 42.235, "electronic_dielectric_constant": 4.034, "hse06_gap_between_levels_at_gamma_ev": 5.25, "failures": [], "structure_from_the_learned_potential": {"cubic_cell_side_angstrom": 10.926, "positions_angstrom": {"Hf": [[4.36, 9.416, 6.77], [1.965, 1.18, 7.666], [10.39, 9.119, 6.02], [7.501, 1.703, 10.807], [0.209, 8.687, 2.909], [7.423, 9.6, 5.45], [10.744, 1.081, 4.965], [10.214, 10.634, 9.019], [3.161, 8.479, 1.22], [0.732, 3.155, 2.702], [5.047, 7.177, 9.851], [9.661, 8.373, 0.272], [0.608, 3.904, 6.478], [7.034, 9.408, 8.877], [2.064, 8.5, 8.865], [6.695, 5.741, 2.066], [5.087, 3.299, 8.452], [4.561, 7.868, 3.885], [4.307, 2.957, 1.326], [10.071, 5.438, 0.879], [5.321, 1.837, 5.657]], "O": [[0.112, 8.48, 9.471], [0.906, 0.944, 9.46], [0.25, 10.8, 7.178], [6.659, 10.352, 3.878], [4.964, 9.135, 8.89], [6.151, 1.879, 7.501], [6.181, 5.979, 0.08], [3.981, 3.56, 10.393], [9.916, 2.315, 3.624], [1.488, 5.566, 7.58], [6.295, 2.62, 1.28], [4.578, 5.394, 8.644], [1.55, 1.92, 5.835], [6.842, 4.615, 7.413], [1.619, 4.554, 4.881], [6.404, 0.21, 10.038], [3.201, 8.872, 5.08], [2.609, 3.647, 2.275], [0.752, 8.05, 7.129], [8.618, 6.57, 1.689], [1.402, 3.133, 8.248], [7.745, 4.663, 3.415], [0.28, 7.419, 1.293], [9.107, 10.755, 5.456], [4.108, 6.169, 5.041], [10.08, 2.475, 6.338], [9.0, 1.357, 9.265], [1.775, 9.722, 2.182], [7.19, 2.228, 5.132], [6.705, 3.191, 9.616], [4.001, 0.303, 5.861], [2.791, 10.192, 8.007], [4.494, 3.566, 6.279], [2.465, 9.692, 10.542], [6.354, 10.215, 7.037], [0.214, 7.49, 4.485], [0.487, 10.054, 4.552], [3.511, 1.085, 0.921], [4.349, 9.527, 2.634], [10.65, 4.921, 2.717], [4.445, 2.057, 3.759], [9.458, 4.292, 8.421], [9.322, 9.09, 2.277], [5.03, 8.508, 0.455], [5.034, 4.661, 2.451], [8.893, 3.877, 0.257], [6.682, 7.309, 8.556], [3.733, 1.71, 8.52], [6.33, 7.476, 2.936], [10.345, 10.324, 0.089], [7.805, 8.991, 10.706], [0.517, 5.055, 10.303], [10.15, 5.383, 6.126], [9.274, 6.611, 10.117], [2.965, 7.118, 10.227], [5.74, 8.172, 5.681], [3.134, 7.13, 2.657], [8.876, 9.445, 7.949], [8.729, 8.028, 5.427], [1.288, 1.256, 3.24], [3.452, 7.63, 7.475], [7.941, 0.699, 1.533], [0.392, 2.529, 0.89]], "Y": [[2.018, 6.816, 5.733], [10.449, 6.348, 8.26], [2.486, 4.922, 9.479], [1.271, 0.485, 0.787], [8.108, 2.818, 7.178], [6.914, 9.613, 1.848], [4.193, 0.087, 9.939], [10.603, 2.973, 9.767], [3.676, 4.205, 4.159], [7.645, 5.179, 9.506], [3.102, 0.088, 3.779], [9.348, 6.012, 4.249], [5.494, 6.15, 6.771], [7.759, 2.4, 3.089]]}}, "structure_relaxed_by_dft": {"cubic_cell_side_angstrom": 10.896, "positions_angstrom": {"Hf": [[4.344, 9.394, 6.75], [1.964, 1.169, 7.63], [10.361, 9.085, 5.999], [7.512, 1.72, 10.783], [0.23, 8.664, 2.908], [7.392, 9.569, 5.415], [10.723, 1.074, 4.951], [10.218, 10.58, 9.001], [3.113, 8.421, 1.196], [0.74, 3.184, 2.731], [5.031, 7.16, 9.803], [9.61, 8.356, 0.308], [0.608, 3.891, 6.457], [7.017, 9.406, 8.854], [2.057, 8.468, 8.842], [6.678, 5.734, 2.046], [5.073, 3.273, 8.417], [4.535, 7.834, 3.868], [4.316, 2.939, 1.352], [10.047, 5.415, 0.856], [5.328, 1.81, 5.627]], "O": [[0.095, 8.474, 9.455], [0.917, 0.934, 9.44], [0.253, 10.78, 7.138], [6.586, 10.36, 3.876], [4.954, 9.126, 8.867], [6.131, 1.84, 7.474], [6.157, 5.967, 0.07], [3.99, 3.514, 10.368], [9.896, 2.339, 3.634], [1.507, 5.542, 7.551], [6.31, 2.674, 1.27], [4.572, 5.372, 8.634], [1.564, 1.927, 5.798], [6.819, 4.589, 7.382], [1.589, 4.518, 4.822], [6.385, 0.223, 10.031], [3.184, 8.837, 5.07], [2.619, 3.642, 2.267], [0.761, 8.034, 7.123], [8.599, 6.561, 1.671], [1.412, 3.117, 8.224], [7.716, 4.667, 3.419], [0.298, 7.399, 1.29], [9.084, 10.712, 5.425], [4.082, 6.143, 5.036], [10.066, 2.451, 6.349], [8.99, 1.338, 9.245], [1.787, 9.703, 2.177], [7.201, 2.222, 5.131], [6.703, 3.169, 9.566], [3.977, 0.302, 5.842], [2.774, 10.152, 7.978], [4.483, 3.537, 6.264], [2.437, 9.661, 10.514], [6.33, 10.183, 7.002], [0.207, 7.484, 4.496], [0.504, 10.03, 4.537], [3.516, 1.066, 0.954], [4.342, 9.477, 2.613], [10.604, 4.926, 2.706], [4.469, 2.049, 3.716], [9.435, 4.279, 8.391], [9.307, 9.058, 2.304], [4.995, 8.49, 0.444], [5.018, 4.673, 2.459], [8.866, 3.843, 0.252], [6.662, 7.297, 8.52], [3.725, 1.688, 8.49], [6.31, 7.468, 2.916], [10.31, 10.306, 0.113], [7.759, 8.958, 10.685], [0.5, 5.073, 10.227], [10.137, 5.382, 6.11], [9.238, 6.595, 10.099], [2.945, 7.086, 10.213], [5.72, 8.146, 5.643], [3.072, 7.1, 2.666], [8.857, 9.426, 7.92], [8.691, 7.991, 5.417], [1.279, 1.259, 3.212], [3.469, 7.596, 7.476], [7.904, 0.701, 1.542], [0.407, 2.583, 0.891]], "Y": [[2.006, 6.794, 5.711], [10.433, 6.324, 8.254], [2.489, 4.884, 9.463], [1.256, 0.511, 0.813], [8.091, 2.783, 7.18], [6.787, 9.612, 1.819], [4.17, 0.085, 9.929], [10.583, 2.954, 9.731], [3.673, 4.182, 4.158], [7.616, 5.168, 9.462], [3.098, 0.08, 3.749], [9.307, 6.015, 4.236], [5.474, 6.132, 6.747], [7.748, 2.404, 3.088]]}}, "run_times": ["melt and quench on the learned potential PET-MAD-S 1.6 (with VASP's single points, to correct its pressure), 6 runs (98 atoms): 9,287 to 13,028 s each on 4 vCPUs (AMD EPYC).", "r²SCAN+rVV10 relaxation in VASP, 6 runs (98 atoms): 363 to 1,886 s each on 16 vCPUs (AMD EPYC).", "r²SCAN response to a field in VASP, 4 runs (98 atoms): 1,903 to 3,560 s each on 16 vCPUs (AMD EPYC).", "r²SCAN+rVV10 force constants in VASP, 4 runs (98 atoms): 875 to 1,167 s each on 16 vCPUs (AMD EPYC).", "r²SCAN+rVV10 elastic constants in VASP, 4 runs (98 atoms): 1,162 to 1,519 s each on 16 vCPUs (AMD EPYC).", "HSE06 levels in VASP, 4 runs (98 atoms): 261 to 388 s each on 16 vCPUs (AMD EPYC).", "r²SCAN optical spectrum in VASP, 4 runs (98 atoms): 696 to 901 s each on 16 vCPUs (AMD EPYC, Intel Xeon).", "r²SCAN+rVV10 elastic constants in VASP, with no result, 2 runs: 1,074 to 1,345 s each on 16 vCPUs (AMD EPYC)."]}